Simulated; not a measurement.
{"formula": "MgNbRu2", "space_group": "P4/mmm", "property": "surface energy and work function", "of": {"face": "(0 0 1)", "terminations": ["Mg, with Ru at 1.63 Å beneath it as cut", "Ru, with Nb at 1.49 Å beneath it as cut"]}, "method": {"name": "r²SCAN on a slab", "program": "dft", "known_error": "In our r²SCAN tests, work functions were 0.2 eV too low on average and up to 0.7 (37 faces of 16 crystals), and five elements' mean surface energies within 21% of measurement; compounds' are untested."}, "notes": ["The surface stress is rough: in our test on one face of a metal, it went from 0.8 to 1.9 N/m with the mesh and the thickness.", "The cut breaks 40.7 Mg–Ru (2.75 Å) and 10.2 Mg–Nb (3.12 Å) bonds per nm², for the two new faces together.", "The slab's two sides differ, so its energy and stress are their means, and any pair of numbers is in the order of the terminations.", "The slab is bare and stoichiometric. A learned potential (PET-OMat) chose its cut and starting positions, from which r²SCAN relaxed it, with its middle held. A reconstruction may have been missed, and no other thickness was tried."], "structure": {"cell": {"a": 3.136, "c": 6.247}, "sites": [["Mg", "1a", 0, 0, 0], ["Nb", "1b", 0, 0, 0.5], ["Ru", "2h", 0.5, 0.5, 0.2606]], "relaxed_in": "r²SCAN", "starting_structure": "a calculated one from the Open Quantum Materials Database", "slab": {"atoms": 12, "thickness_A": 18.7, "surface_cell": {"a": 3.14, "b": 3.14, "gamma": 90.0}}}, "values": {"mean_surface_energy_J_per_m2": 1.8, "work_function_eV": [3.19, 3.83], "mean_tensile_surface_stress_averaged_over_directions_N_per_m": 1.4, "outer_atoms_move_out_from_slab_middle_A": [{"Mg": -0.02}, {"Ru": -0.12}]}, "ground_state": {"method": "r²SCAN", "program": "dft", "energy_above_hull_meV_per_atom": 0, "magnetic_order": "none"}, "run_times": {"this_property": ["The learned potential PET-OMat, first guess at the structure, which DFT may not use (4 atoms): 10 s on 4 vCPUs (AMD EPYC).", "The learned potential PET-OMat, screening and relaxations of candidate slabs, 3 runs (at most 112 atoms): from 34 s (1 face) to 61 s (14 faces) on 16 vCPUs, summing to 2.1 min.", "r²SCAN relaxation in a fixed cell, 5 runs (cell with vacuum): from 14 s (12 atoms, 144 k-points, 4 steps) to 1.8 min (20 atoms, 72 k-points, 6 steps) on 16 vCPUs, summing to 3.9 min.", "r²SCAN single point, 6 runs: from 10 s (4 atoms, 3,564 k-points) to 88 s (8 atoms, 1,728 k-points) on 4 vCPUs, summing to 3.9 min.", "r²SCAN single point, 4 runs (cell with vacuum): from 37 s (40 atoms, 90 k-points) to 76 s (48 atoms, 72 k-points) on 16 vCPUs, summing to 3.8 min.", "Together these used 2.9 vCPU-hours.", "These runs were for 5 cuts of its faces together."]}}